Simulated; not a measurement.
{"formula": "ZnMn2Br6", "space_group": "C2/c", "property": "relaxed structure and formation energy", "method": {"name": "r²SCAN+U+rVV10 (U = 1.7 eV on Mn)", "program": "dft", "known_error": "On oxides and halides with a U in our tests, it missed measured formation enthalpies by 0.03 eV per atom and volumes by 2% on average. Its competing phases and elements may have used any of our builds. Put on one zero, their energies agreed within 0.13 meV per atom in nine of ten, but about one magnetic run in fifty ended in another state."}, "notes": ["A learned potential took the relaxation's first steps, and DFT finished it. No distortion of lower symmetry was looked for, except any that an order of spins or orbitals brings, so the crystal may be unstable against one.", "The hull is built from a list of measured and predicted phases of these elements, in the same method. Most of those were relaxed by a learned potential and then loosely by DFT, which in a few left the potential's cell as it was.", "The energies of the metals with a U, and of O₂, F₂ and Cl₂, each have a shift that is fitted to measured formation enthalpies.", "A label such as Br1 counts that element's sites, in the structure's order.", "The formation energy is relative to hcp Zn, Mn's fitted energy and solid Br₂.", "Our list of phases has no other structure of this formula, so none was compared.", "Its gap is called direct or indirect in the zone of the magnetic cell, which is twice as large as the crystal's primitive cell and folds its bands.", "In our tests on five chlorides and bromides, the gap in r²SCAN with a U was up to 1.5 eV too narrow.", "r²SCAN+U+rVV10 can choose the wrong magnetic order, or give one to a crystal that really has none."], "caution": "Some of these results are doubtful; see the notes after them.", "structure": {"cell": {"a": 15.673, "b": 12.014, "c": 6.591, "beta": 126.46}, "sites": [["Zn", "4e", 0, 0.1848, 0.25], ["Mn", "8f", 0.2324, 0.417, 0.4786], ["Br", "8f", 0.1307, 0.0809, 0.6356], ["Br", "8f", 0.121, 0.2471, 0.1602], ["Br", "8f", 0.132, 0.4169, 0.6721]], "relaxed_in": "r²SCAN+U+rVV10 (U = 1.7 eV on Mn)", "before_relaxation": {"source": "a calculated one from the Alexandria database", "space_group": "C2/c", "cell": {"a": 14.582, "b": 14.67, "c": 6.847, "beta": 115.98}, "sites": [["Zn", "4e", 0, 0.2233, 0.25], ["Mn", "8f", 0.2309, 0.4191, 0.3958], ["Br", "8f", 0.096, 0.1263, 0.5664], ["Br", "8f", 0.1043, 0.3124, 0.1223], ["Br", "8f", 0.205, 0.4219, 0.7351]]}}, "values": {"formation_energy_eV_per_atom": -1.109, "energy_above_hull_meV_per_atom": 68, "band_gap_eV": 3.45, "gap_is_direct": false, "least_direct_gap_eV": 3.48, "density_g_per_cm3": 4.36, "volume_Å3_per_atom": 27.73, "magnetic_order": "antiferromagnetic", "kind_of_order_is_decided_in_this_method": true, "net_moment_μB_per_formula_unit": 0.0, "dimensions_of_bonding": 3, "is_polar": false, "nearest_neighbours_Å": {"Zn–Br": 2.42, "Mn–Br": 2.55}, "neighbours": {"Zn": "4 Br (2 at 2.42 and 2 at 2.45 Å) [ZnBr₄, with angles of 97, 101, 119 and 144°]", "Mn": "6 Br at 2.55 to 2.91 Å [MnBr₆ octahedron, uneven bonds, angles 82 to 99°]", "Br1": "1 Zn at 2.45 Å and 2 Mn at 2.66 and 2.91 Å", "Br2": "1 Zn at 2.42 Å and 2 Mn at 2.70 and 2.89 Å", "Br3": "2 Mn at 2.55 and 2.60 Å (97° apart)"}, "shortest_distances_of_other_pairs_Å": {"Zn–Mn": 3.66, "Mn–Mn": 3.85}, "lowest_mixture_of_other_formulas": [{"formula": "MnBr2", "space_group": "P-3m1", "share_of_atoms": 0.667, "formation_energy_eV_per_atom": -1.259, "structure_is_from": "the Materials Project"}, {"formula": "ZnBr2", "space_group": "I4_1/acd", "share_of_atoms": 0.333, "formation_energy_eV_per_atom": -1.011, "structure_is_from": "the Materials Project"}], "energy_above_that_mixture_meV_per_atom": 68}, "notes_on_the_results": {"notes": ["The crystal's relaxation moved far from the starting structure.", "Through its 4 Br, Zn shares edges with 2 Mn, and corners with 4 Mn. Through its 6 Br, Mn shares edges with 1 Zn and 3 Mn, and corners with 2 Zn.", "Occupations of the d shells' natural orbitals, out of 1 for each spin, with U = 1.7 eV on Mn: Mn, majority 1.00 × 4, 0.99 and minority 0.11, 0.08, 0.03 × 2, 0.02."]}, "run_times": {"relaxation_and_ground_state": ["The learned potential PET-OMat, first guess at the structure, which DFT may not use (18 atoms): 13 s on 4 vCPUs (AMD EPYC).", "r²SCAN+U+rVV10 single point, 22 runs (spin-polarised): from 8 s (18 atoms, 24 k-points, light settings) to 48 s (18 atoms, 96 k-points) on 16 vCPUs (Intel Xeon), summing to 7.2 min.", "r²SCAN+U+rVV10 relaxation, 2 runs (18 atoms, spin-polarised): 12 s (24 k-points, 3 steps) and 54 s (18 k-points, 14 steps) on 16 vCPUs (Intel Xeon).", "r²SCAN+U+rVV10 single point with band energies, 3 runs (36 atoms, 48 k-points, spin-polarised): from 57 s (bands at 16 k-points) to 2.1 min (bands at 55 k-points) on 16 vCPUs (Intel Xeon), summing to 4.5 min.", "Together these used 3.4 vCPU-hours."]}}